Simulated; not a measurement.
{"formula": "Y5Ga3", "space_group": "C2/m", "property": "Bader charges", "method": {"name": "r²SCAN, with Bader's analysis of the density", "program": "our DFT code", "known_error": "In our tests on over 100 crystals, our DFT code's and VASP's mean charges of an element differed by 0.01 e in the median, and by about 0.3 e at most, in perchlorates, where our DFT code's match a calculation with all the electrons."}, "notes": ["Sites are numbered by element in the order of the structure's list, and are given only where an element's atoms differ by 0.05 e or more.", "A Bader charge is not an oxidation state: in a salt it's usually smaller, and in an alloy it also counts how the atoms share the space.", "Our own script averages the atoms' charges, and gives any maximum of the density on a bond between two like atoms of a non-metal or metalloid to those atoms.", "Electrons between the atoms, as in an electride, count as an atom's unless the density has a maximum there."], "caution": "The crystal's structure or ground state is in some doubt; see the notes after the results.", "values": {"mean_charges_e": {"Y": 1.33, "Ga": -2.21}, "charges_of_unlike_sites_e": {"Y1": 1.48, "Y2": 1.47, "Y3": 1.26, "Y4": 1.21}, "mean_basin_volumes_Å3": {"Y": 20.5, "Ga": 35.7}}, "structure": {"cell": {"a": 8.623, "b": 14.749, "c": 6.603, "beta": 91.55}, "sites": [["Y", "4g", 0, 0.1445, 0], ["Y", "4h", 0, 0.1866, 0.5], ["Y", "4i", 0.2691, 0, 0.2824], ["Y", "8j", 0.1288, 0.3787, 0.228], ["Ga", "4i", 0.0886, 0, 0.6834], ["Ga", "8j", 0.1991, 0.2981, 0.7918]], "relaxed_in": "r²SCAN", "starting_structure": "a calculated one from the Materials Cloud three-dimensional crystals database, as copied in the data set Massive Atomic Diversity"}, "ground_state": {"method": "r²SCAN", "program": "our DFT code", "energy_above_hull_meV_per_atom": 16, "magnetic_order": "ferromagnetic"}, "notes_on_the_results": {"notes": ["The remaining notes are on the crystal's structure and ground state.", "Another structure of this formula, a measured one (COD 1528255) in space group P4/ncc, lies 6 meV per atom below the crystal.", "DFT often gives a metal weak moments that the real one lacks, so this one's may not be real."]}, "run_times": {"this_property": ["Our DFT code, r²SCAN single point with Bader charges, 2 runs (16 atoms, 252 k-points, spin-polarised): 3.3 to 6.8 min each on 16 vCPUs (AMD EPYC)."]}}